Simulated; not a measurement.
{"formula": "Ba3Ag4Sn4", "space_group": "Immm", "property": "orbital make-up of the electronic states", "method": {"name": "r²SCAN, with Löwdin's projections of the states", "program": "our DFT code", "known_error": "In our tests on 61 crystals, our DFT code and VASP agreed within 0.05 eV on a centre and 1 point on a share nine times in ten, but another choice of orbitals often changes a share by 10 to 60% of itself, and typically moves a centre by 0.1 eV, or by 0.3 for an early metal's d and 0.7 for a metal's p."}, "notes": ["Our DFT code projects the states on free atoms' orbitals, made orthogonal by Löwdin's method, and our own script averages over energy, so counts and shares are approximate.", "A shell's centre is the mean energy of the middle 80% of its filled states, over all its element's atoms, and its marks are the means around their 10% and 90% points. Its count includes its share of the bonds, so a formally empty shell has one too.", "Energies are from the Fermi level, and states are counted down to −12 eV, or −17 for Ba 5p, Sn 5s and Sn 5p. A shell may have gaps between its marks, so its centre is a mean and needn't be a level. Weight in a distant band can pull a mark far out, and the centre too.", "Densities of states are of both spins, and are converged to about 5%, except beside narrow peaks and in dips. Those at the Fermi level are averaged over about 0.1 eV, so beside a steep edge they take in its tail.", "The rest of the states lies in shells that aren't named, such as most elements' outer s, or in no orbital, as between the atoms. Most metals' empty p shells aren't projected on, so their neighbours' counts and shares take in part of that weight.", "The empty d shell of Ba is projected on for the shares, and not for the counts.", "The d shell of Ba is wide enough to take in part of the neighbours' states, so its weight at the Fermi level can be too high.", "These states are calculated without spin–orbit coupling, which would split Ba 5p and Sn 5p."], "structure": {"cell": {"a": 4.872, "b": 4.876, "c": 27.849}, "sites": [["Ba", "2a", 0, 0, 0], ["Ba", "4j", 0.5, 0, 0.348], ["Ag", "4i", 0, 0, 0.2496], ["Ag", "4j", 0.5, 0, 0.0986], ["Sn", "4i", 0, 0, 0.4489], ["Sn", "4j", 0.5, 0, 0.1987]], "relaxed_in": "r²SCAN", "starting_structure": "a calculated one from the Alexandria database"}, "values": {"filled_shells": {"Ba 5p": {"electrons_per_atom": 6.0, "centre_eV": -13.74, "lower_mark_eV": -13.8, "upper_mark_eV": -13.6}, "Ag 4d": {"electrons_per_atom": 9.8, "centre_eV": -4.84, "lower_mark_eV": -5.3, "upper_mark_eV": -4.2}, "Sn 5s": {"electrons_per_atom": 1.6, "centre_eV": -7.16, "lower_mark_eV": -8.3, "upper_mark_eV": -2.9}, "Sn 5p": {"electrons_per_atom": 3.5, "centre_eV": -1.82, "lower_mark_eV": -5.2, "upper_mark_eV": -0.3}}, "states_at_the_fermi_level_per_eV_per_atom": 0.47, "mean_states_per_eV_per_atom_in_ranges_from_the_fermi_level": {"−1.5 to 0 eV": 0.59, "−0.3 to 0 eV": 0.52, "0 to 0.3 eV": 0.47, "0 to 1.5 eV": 0.38}, "shares_at_the_fermi_level_percent": {"Sn 5p": 56, "Ba 5d": 28, "Ag 4d": 6, "Sn 5s": 2, "the rest": 8}, "states_at_the_fermi_level_per_eV_per_atom_of_its_element": {"Ba 5d": 0.49, "Ag 4d": 0.076, "Sn 5s": 0.026, "Sn 5p": 0.73}}, "ground_state": {"method": "r²SCAN", "program": "our DFT code", "energy_above_hull_meV_per_atom": 22, "magnetic_order": "none"}, "notes_on_the_results": {"notes": ["Within 1.5 eV of the Fermi level the density of states, per eV and atom and averaged over about 0.1 eV, is highest (0.79) at −0.50 eV. It stays above half of that from −1.93 to +0.47 eV, which reaches beyond those 1.5 eV. Within 1.5 eV of the Fermi level it is lowest (0.29) at +0.80 eV."]}, "run_times": {"this_property": ["Our DFT code, r²SCAN single point with density of states, 2 runs (11 atoms, 8×8×8 k-mesh, 14×14×14 k-mesh for the density of states): 57 to 80 s each on 16 vCPUs (AMD EPYC).", "Of these, the runs added for the analysis of the shells (methods run: r²SCAN) used 21 vCPU-minutes.", "Of these, the runs added for the analysis of the Fermi level (methods run: r²SCAN) used 15 vCPU-minutes.", "A calculation may also rest on runs that weren't added for it."]}}